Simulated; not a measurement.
{"material": "amorphous Ti₀.₇Hf₀.₃O₁.₇₁N₀.₁₉ on 4H-SiC", "family": "amorphous insulators on GaN and silicon carbide", "design": {"channel": "4H-SiC", "host": "Ti", "guest": "Hf", "share": 0.3, "nitrogen": 0.1}, "what": "one cell of amorphous Ti₀.₇Hf₀.₃O₁.₇₁N₀.₁₉", "formula": "Hf11Ti25N6O63", "method": "Quenched from the melt with the learned potential PET-MAD, which also gave the vibrations, and relaxed with its cell in r²SCAN (our DFT code). The gap with vibrations is from one snapshot, so its difference from the gap at rest is noisy. A gap is at Γ. It passes over one filled level for every 20 anions, and up to as many empty ones that are spread over fewer than ten atoms. The number of empty levels that are passed over is 1 in r²SCAN, 0 in HSE06, and in dielectric-dependent PBE0 0 at rest and 0 in the snapshot. So those four gaps may not all end on the same level. With no empty level passed over in each, and the same filled ones, the gaps would be 3.05, 4.10, 4.53 and 4.26 eV. Our DFT code is version 0.2.0, and VASP is version 6.6.1, in our patched build r10. PET-MAD gives forces in two ways, as the gradient of its energy and by a quicker direct prediction, which needn't agree with it. This cell was quenched with the gradient, and the glasses in the method's own check against measurements with the direct forces. The optical permittivity is from r²SCAN in VASP.", "check_against_measurements": {"summary": "Barriers for holes were compared with 18 photoemission values from three groups, mostly of simple oxides on GaN. A change of insulator within one group's values was 0.63 eV off, against 1.03 eV for predicting no change, but among the metal oxides alone it was hardly better than predicting no change. Barriers for electrons failed the same check (1.6 eV off, no better than no change), and oxynitrides, the interface's own dipole and the other properties are unchecked.", "properties": {"barrier for holes": {"bar": "missed, with an error in a change of 0.63 eV, where 0.5 was allowed and predicting no change gives 1.03", "least_change_taken_as_resolved": "0.65 eV"}}, "failed": {"barrier for electrons": "an error in a change of 1.63 eV, against a bar of 0.50 and 1.60 for predicting no change"}}, "known_limit": "Against 12 measured cases on GaN and SiC, ten of this method's conduction edges were within about 0.8 eV, as often high as low. MgO's was about 3 eV too low, and that of an oxide of Al and Ti 1.5 eV too high. So a change in the barrier for electrons between insulators was no better than predicting none.", "caveats": ["By our own rule, a cell is partly crystallised if its cations' strongest Bragg peak is over half a perfect crystal's. Glassy ones have 0.15 to 0.4 of it, and some lie between.", "The hybrid's gaps of these glasses can miss those of real films by about 2 eV either way. Silica's is 9.9 eV against a measured 8.9 (Afanas'ev and Stesmans, 2000), and MgO's barriers on GaN are 2.3 eV for holes and 0.1 for electrons, against a measured 1.2 and 2.8 (Supardan and colleagues, 2019)."], "quench_ps": 14.1, "partly_crystallised": false, "density_g_cm3": 5.092, "optical_permittivity_zz": 4.691, "gap_ev": {"r2scan": 3.171, "hse06": 4.098, "dielectric_dependent_pbe0": 4.528, "dielectric_dependent_pbe0_with_vibrations": 4.257}, "cations": {"Hf": {"anions_around": 6.091, "median_bond_angstrom": 2.109}, "Ti": {"anions_around": 5.36, "median_bond_angstrom": 1.925}}, "largest_force_left_ev_angstrom": 0.064, "structure_from_learned_potential": {"lattice_angstrom": [[11.18, 0.0, 0.0], [0.0, 11.18, 0.0], [0.0, 0.0, 11.18]], "sites_fractional": [["O", 0.5056, 0.3068, 0.2302], ["Hf", 0.3697, 0.0875, 0.977], ["Ti", 0.5897, 0.108, 0.4651], ["O", 0.6317, 0.7754, 0.0202], ["Hf", 0.9635, 0.0854, 0.259], ["O", 0.6785, 0.155, 0.9752], ["N", 0.8384, 0.9064, 0.9547], ["Hf", 0.2649, 0.0301, 0.4767], ["O", 0.1639, 0.7511, 0.7398], ["O", 0.4034, 0.6668, 0.6866], ["Ti", 0.213, 0.9752, 0.1963], ["O", 0.3108, 0.4858, 0.8922], ["O", 0.2485, 0.4281, 0.1508], ["Ti", 0.0496, 0.7572, 0.0935], ["O", 0.0402, 0.2552, 0.7142], ["O", 0.0942, 0.8522, 0.964], ["O", 0.734, 0.7485, 0.3999], ["O", 0.7, 0.6346, 0.6225], ["O", 0.3447, 0.9535, 0.8461], ["Ti", 0.4814, 0.9608, 0.2136], ["O", 0.5122, 0.0783, 0.0961], ["O", 0.5986, 0.278, 0.4567], ["Ti", 0.1444, 0.115, 0.7368], ["O", 0.2858, 0.7119, 0.9259], ["O", 0.9617, 0.4882, 0.7618], ["O", 0.953, 0.6069, 0.5698], ["O", 0.7324, 0.324, 0.2638], ["Ti", 0.4294, 0.7993, 0.5974], ["O", 0.4818, 0.5585, 0.0274], ["O", 0.3996, 0.2768, 0.0154], ["O", 0.2934, 0.8668, 0.5433], ["Ti", 0.8237, 0.0698, 0.9736], ["Ti", 0.1123, 0.1733, 0.0397], ["Ti", 0.5991, 0.4067, 0.3383], ["O", 0.7424, 0.4916, 0.4083], ["O", 0.8563, 0.9498, 0.3093], ["O", 0.0578, 0.0273, 0.1123], ["O", 0.0854, 0.9714, 0.7728], ["Ti", 0.5723, 0.6652, 0.1274], ["O", 0.6016, 0.1672, 0.6504], ["Ti", 0.3349, 0.2878, 0.1921], ["O", 0.0942, 0.3549, 0.4887], ["O", 0.1179, 0.1168, 0.5525], ["O", 0.6267, 0.3692, 0.0219], ["N", 0.6066, 0.055, 0.2997], ["O", 0.8154, 0.1144, 0.1404], ["Ti", 0.4191, 0.6435, 0.34], ["Hf", 0.2635, 0.3975, 0.4819], ["O", 0.3436, 0.9359, 0.0911], ["Ti", 0.6567, 0.6263, 0.4697], ["Ti", 0.4557, 0.0601, 0.6921], ["Hf", 0.2607, 0.6038, 0.7596], ["O", 0.1295, 0.0363, 0.3358], ["O", 0.9169, 0.2098, 0.3839], ["Ti", 0.9828, 0.2115, 0.5418], ["Ti", 0.7837, 0.9826, 0.65], ["O", 0.3455, 0.9711, 0.3133], ["Ti", 0.0169, 0.4681, 0.6046], ["O", 0.5582, 0.3668, 0.77], ["O", 0.7785, 0.3272, 0.8426], ["Ti", 0.2195, 0.8507, 0.8555], ["Ti", 0.7109, 0.9021, 0.3471], ["O", 0.1001, 0.3383, 0.9737], ["N", 0.2563, 0.1478, 0.1293], ["O", 0.8932, 0.741, 0.1239], ["Ti", 0.954, 0.8685, 0.8404], ["Hf", 0.0526, 0.4257, 0.1315], ["O", 0.5184, 0.9085, 0.6812], ["N", 0.5541, 0.5673, 0.2875], ["Hf", 0.8509, 0.6513, 0.7158], ["O", 0.9575, 0.1556, 0.9299], ["O", 0.1118, 0.6017, 0.0815], ["Ti", 0.7484, 0.4697, 0.9797], ["Hf", 0.2981, 0.59, 0.056], ["O", 0.6915, 0.9702, 0.5059], ["Hf", 0.4721, 0.4032, 0.926], ["Ti", 0.5319, 0.3478, 0.6012], ["Ti", 0.8588, 0.3772, 0.3726], ["O", 0.3806, 0.6892, 0.1841], ["O", 0.5362, 0.4806, 0.506], ["O", 0.1874, 0.4999, 0.6338], ["O", 0.9025, 0.4335, 0.0199], ["Hf", 0.959, 0.3311, 0.8592], ["O", 0.3045, 0.5455, 0.3938], ["O", 0.3765, 0.3248, 0.6016], ["Ti", 0.6575, 0.2075, 0.8151], ["O", 0.5759, 0.8276, 0.2364], ["N", 0.4431, 0.0712, 0.5095], ["O", 0.2925, 0.0904, 0.6687], ["O", 0.2966, 0.2775, 0.3511], ["Hf", 0.6447, 0.1929, 0.1547], ["O", 0.207, 0.1442, 0.8924], ["O", 0.7187, 0.5869, 0.0981], ["O", 0.1414, 0.8215, 0.2054], ["O", 0.8878, 0.0895, 0.5934], ["O", 0.5, 0.7293, 0.4654], ["O", 0.7594, 0.0739, 0.7924], ["O", 0.4908, 0.1412, 0.84], ["Ti", 0.7888, 0.7342, 0.9944], ["O", 0.8872, 0.3629, 0.5476], ["O", 0.0342, 0.249, 0.1738], ["O", 0.7454, 0.5945, 0.8716], ["O", 0.9312, 0.7096, 0.8796], ["O", 0.9636, 0.4564, 0.2853], ["N", 0.8579, 0.8428, 0.6983]]}, "structure_after_r2scan": {"lattice_angstrom": [[11.412, -0.176, -0.192], [-0.176, 10.93, 0.048], [-0.192, 0.048, 11.122]], "sites_fractional": [["O", 0.5024, 0.3058, 0.2368], ["Hf", 0.3602, 0.0963, 0.982], ["Ti", 0.5867, 0.1081, 0.4679], ["O", 0.6429, 0.7679, 0.0264], ["Hf", 0.9616, 0.0838, 0.2579], ["O", 0.6678, 0.1273, 0.9754], ["N", 0.8462, 0.9013, 0.9603], ["Hf", 0.2616, 0.0424, 0.474], ["O", 0.1738, 0.7543, 0.7368], ["O", 0.4087, 0.6753, 0.6785], ["Ti", 0.2062, 0.9708, 0.1981], ["O", 0.3143, 0.4775, 0.8796], ["O", 0.245, 0.4236, 0.1626], ["Ti", 0.0537, 0.7471, 0.0872], ["O", 0.0434, 0.2557, 0.7149], ["O", 0.1047, 0.8516, 0.9644], ["O", 0.7327, 0.7509, 0.3999], ["O", 0.7076, 0.6304, 0.625], ["O", 0.3442, 0.9684, 0.8411], ["Ti", 0.4706, 0.9601, 0.2145], ["O", 0.5009, 0.0833, 0.0999], ["O", 0.6087, 0.2807, 0.4662], ["Ti", 0.1458, 0.1179, 0.7337], ["O", 0.2944, 0.709, 0.9237], ["O", 0.9675, 0.4892, 0.7575], ["O", 0.9599, 0.6161, 0.5683], ["O", 0.7283, 0.3236, 0.2623], ["Ti", 0.4307, 0.8137, 0.5896], ["O", 0.4835, 0.5414, 0.0218], ["O", 0.3861, 0.2844, 0.0304], ["O", 0.2918, 0.8742, 0.5411], ["Ti", 0.8201, 0.066, 0.9728], ["Ti", 0.1069, 0.171, 0.0401], ["Ti", 0.6009, 0.4048, 0.3392], ["O", 0.7449, 0.4957, 0.4078], ["O", 0.845, 0.9528, 0.3082], ["O", 0.0511, 0.0217, 0.1128], ["O", 0.0881, 0.9702, 0.7713], ["Ti", 0.5721, 0.6524, 0.1221], ["O", 0.5929, 0.1714, 0.6633], ["Ti", 0.3315, 0.2845, 0.2029], ["O", 0.0988, 0.3538, 0.4899], ["O", 0.1073, 0.1085, 0.5501], ["O", 0.6238, 0.3442, 0.0065], ["N", 0.5999, 0.0584, 0.3027], ["O", 0.8141, 0.1201, 0.1378], ["Ti", 0.426, 0.647, 0.3344], ["Hf", 0.2665, 0.398, 0.4851], ["O", 0.3323, 0.9352, 0.0899], ["Ti", 0.6576, 0.6257, 0.4717], ["Ti", 0.4476, 0.0703, 0.6972], ["Hf", 0.2725, 0.6092, 0.7536], ["O", 0.1262, 0.0335, 0.3344], ["O", 0.9174, 0.2111, 0.38], ["Ti", 0.9845, 0.2132, 0.5388], ["Ti", 0.7812, 0.9856, 0.6546], ["O", 0.3402, 0.9734, 0.3138], ["Ti", 0.0241, 0.4758, 0.6009], ["O", 0.5742, 0.3829, 0.7669], ["O", 0.7825, 0.3211, 0.8445], ["Ti", 0.2257, 0.8511, 0.8578], ["Ti", 0.7025, 0.9046, 0.3471], ["O", 0.0973, 0.3415, 0.9754], ["N", 0.2489, 0.1457, 0.1339], ["O", 0.9015, 0.7145, 0.1197], ["Ti", 0.959, 0.8725, 0.8437], ["Hf", 0.0505, 0.4267, 0.134], ["O", 0.5127, 0.9189, 0.6922], ["N", 0.5576, 0.5701, 0.2879], ["Hf", 0.8598, 0.6513, 0.7129], ["O", 0.9556, 0.1512, 0.9281], ["O", 0.1218, 0.5959, 0.071], ["Ti", 0.7489, 0.4596, 0.9774], ["Hf", 0.3029, 0.573, 0.0476], ["O", 0.6847, 0.9705, 0.5102], ["Hf", 0.4663, 0.3844, 0.9137], ["Ti", 0.5363, 0.353, 0.6053], ["Ti", 0.8566, 0.3817, 0.3696], ["O", 0.387, 0.6792, 0.1723], ["O", 0.5398, 0.484, 0.4999], ["O", 0.1918, 0.5091, 0.6256], ["O", 0.9018, 0.429, 0.0201], ["Hf", 0.9607, 0.3304, 0.8575], ["O", 0.3146, 0.5439, 0.39], ["O", 0.3816, 0.3392, 0.6115], ["Ti", 0.6533, 0.2113, 0.8262], ["O", 0.5666, 0.829, 0.2358], ["N", 0.4421, 0.0729, 0.5161], ["O", 0.2888, 0.1103, 0.6611], ["O", 0.2956, 0.2611, 0.3673], ["Hf", 0.6442, 0.1901, 0.1516], ["O", 0.2002, 0.1477, 0.8959], ["O", 0.7119, 0.5652, 0.0971], ["O", 0.1379, 0.8117, 0.208], ["O", 0.88, 0.0989, 0.5984], ["O", 0.5034, 0.7381, 0.4635], ["O", 0.7536, 0.0734, 0.7954], ["O", 0.4737, 0.1796, 0.8479], ["Ti", 0.7943, 0.7279, 0.9941], ["O", 0.8947, 0.3687, 0.5412], ["O", 0.035, 0.2465, 0.1748], ["O", 0.757, 0.5923, 0.8734], ["O", 0.9422, 0.7099, 0.8783], ["O", 0.9621, 0.4604, 0.283], ["N", 0.8614, 0.8467, 0.701]]}, "run_times": ["r²SCAN and HSE06 on the channel's crystal in our DFT code (8 atoms): 8 s on 16 vCPUs (Intel Xeon).", "melt and quench of the insulator on the channel with PET-MAD, 10 runs (275 atoms): 586 to 1,307 s each on 16 vCPUs (AMD EPYC, Intel Xeon).", "r²SCAN relaxation of the stack in our DFT code, 10 runs (371 atoms): 174 to 463 s each on 16 vCPUs (AMD EPYC, Intel Xeon).", "melt, quench and vibrations of the glass with PET-MAD, on its energy's gradient, 6 runs (105 atoms): 2,500 to 2,729 s each on 4 vCPUs (Intel Xeon).", "r²SCAN relaxation of the glass in our DFT code, 6 runs (105 atoms): 163 to 326 s each on 16 vCPUs (AMD EPYC).", "levels of the glass in our DFT code, once with HSE06 and twice with dielectric-dependent PBE0, 6 runs (105 atoms): 352 to 493 s each on 16 vCPUs (AMD EPYC)."]}